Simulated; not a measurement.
{"formula": "Y[B(OH)4](SO4)·2H2O", "space_group": "P-1", "property": "refractive index and optical absorption", "method": {"name": "r²SCAN+rVV10 by independent particles, moved to HSE06's gap, without excitons, local fields, phonons or spin–orbit coupling", "program": "dft", "known_error": "In our tests on 54 crystals with direct gaps over 1.2 eV, it missed the refractive index measured below the gap by 3% on average, while Abbe numbers were about a quarter too high, and absorption near the edge was often only half the measured."}, "notes": ["Local fields would lower the index and the absorption most for light polarised perpendicular to its layers. In our tests on four layered semiconductors, that index less the one within the layers was 0.2 to 0.6 too high, so a large birefringence may be half the real one, and a small one many times too small or of the wrong sign.", "The onsets share the error of HSE06's gap. In our tests on 19 crystals other than halides to which it gave over 6 eV, HSE06 missed the measured gap, mostly an edge of absorption, by 0.65 eV on average, and was usually too narrow.", "The remaining notes are on the crystal's structure and ground state.", "The gap in r²SCAN+rVV10 is typically 20 to 30% too narrow, by our tests."], "structure": {"cell": {"a": 5.919, "b": 6.806, "c": 9.979, "alpha": 80.08, "beta": 76.42, "gamma": 88.35}, "sites": [["Y", "2i", 0.0824, 0.3206, 0.2805], ["H", "2i", 0.1838, 0.8024, 0.1169], ["H", "2i", 0.2152, 0.7347, 0.9125], ["H", "2i", 0.2386, 0.4085, 0.962], ["H", "2i", 0.2659, 0.0034, 0.0191], ["H", "2i", 0.4165, 0.7181, 0.5203], ["H", "2i", 0.428, 0.2674, 0.0135], ["H", "2i", 0.4694, 0.6192, 0.2878], ["H", "2i", 0.5012, 0.0365, 0.302], ["B", "2i", 0.4139, 0.6628, 0.7307], ["S", "2i", 0.127, 0.2018, 0.6504], ["O", "2i", 0.016, 0.34, 0.7463], ["O", "2i", 0.0189, 0.0041, 0.7095], ["O", "2i", 0.0834, 0.2724, 0.5114], ["O", "2i", 0.2054, 0.638, 0.8508], ["O", "2i", 0.2633, 0.3018, 0.0375], ["O", "2i", 0.2877, 0.8604, 0.0279], ["O", "2i", 0.3112, 0.6743, 0.6108], ["O", "2i", 0.3797, 0.1934, 0.643], ["O", "2i", 0.4246, 0.5033, 0.2549], ["O", "2i", 0.441, 0.1671, 0.2713]], "relaxed_in": "r²SCAN+rVV10", "starting_structure": "a calculated one from the Open Quantum Materials Database"}, "values": {"refractive_index_at_long_wavelengths": 1.56, "electronic_permittivity": 2.43, "refractive_index_at_589_nm": 1.57, "refractive_index_at_589_nm_by_polarisation": {"at 18° from c": 1.56, "at 44° from b": 1.57, "at 36° from a": 1.57}, "birefringence_at_long_wavelengths": 0.014, "birefringence_at_589_nm": 0.015, "abbe_number": 83, "onset_of_direct_absorption_at_1_per_μm_eV": 8.09, "onset_above_band_gap_eV": 0.59, "onset_of_direct_absorption_at_10_per_μm_eV": 8.43, "direct_absorption_at_589_nm_per_μm": 0, "efficiency_of_an_ideal_solar_cell_0.5_μm_thick_by_direct_absorption_percent": 0.0}, "ground_state": {"method": "r²SCAN+rVV10", "program": "dft", "energy_above_hull_meV_per_atom": 0, "magnetic_order": "none"}, "notes_on_the_results": {"notes": ["Every transition is moved up by 1.38 eV, which makes the least direct gap 7.66 eV, as in HSE06. The band gap in HSE06 is 7.50 eV, and without phonons nothing is absorbed between the two.", "The transition across r²SCAN+rVV10's least direct gap, at Γ, is weak: its Kane energy 2|p|²/m is 0.13 eV, as a mean over polarisations. That is summed over the 2 transitions within about 0.03 eV of the lowest. The first transition at that point whose mean Kane energy is 1 eV or more lies 0.81 eV higher.", "Direct absorption that is under 1 per μm, but can still matter in a thick piece, begins at the least direct gap of 7.66 eV.", "Some polarisation reaches 1 per μm at 8.03 eV, and at 8.17 eV all of them do, a spread of 0.15 eV. The first polarisation lies at 37° from b and the last at 36° from b, 46° apart.", "Up to 15 eV, the mean ε₂, smoothed by 0.1 eV, has peaks of 0.77 at 8.8 eV and 2.5 at 12.1 eV."]}, "run_times": {"this_property": ["HSE06 single point with band energies (42 atoms, 18 k-points, bands at 6 k-points): 23 s on 16 vCPUs (Intel Xeon).", "r²SCAN+rVV10 single point with independent-particle optics (42 atoms, 48 k-points, 201 bands, k·p interpolation between the k-points): 50 s on 16 vCPUs (Intel Xeon).", "r²SCAN+rVV10 single point with independent-particle optics (42 atoms, 48 k-points, 1 k-point for the optics, 81 empty bands): 26 s on 16 vCPUs (Intel Xeon).", "Together these used 26 vCPU-minutes."]}}